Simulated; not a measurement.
{"series": "TiBr* → Ti* + Br*, on the clean faces of conductors", "what_changes": "the face", "about": "These values are gathered from the members' own records, and the series may have further members that aren't given here. A pair of members is compared in the methods that have both. The methods disagree on it if two put it in opposite orders, each by more than any stated margin, and it's otherwise too close to tell if one is within that margin. Signs are counted likewise. A percentage is null where the mean size is within the margin. Agreement between methods doesn't show that they're right.", "quantities": [{"quantity": "the reaction's energy, in eV", "methods_and_checks": ["Plane-wave PAW DFT. rev-vdW-DF2 made the structures and vibrations, from starts that learned potentials proposed, and r²SCAN+rVV10, optB88-vdW and RPBE are single points on those structures. optB88-vdW is close kin to rev-vdW-DF2, so their agreement shows little, and RPBE has no dispersion, so it binds large fragments too weakly. A star marks what is adsorbed. Each fragment is alone in its cell on a clean face, where a film that grows is crowded and rough. Energies are electronic, with no zero-point energy unless they say so. Against 9 binding energies of H, O and small molecules on Ru, Rh and Ir, derived from measurements, the mean absolute error was 0.33 eV (29% of the mean size) in rev-vdW-DF2, 0.49 (43%) in r²SCAN+rVV10, 0.33 (29%) in optB88-vdW and 0.29 (25%) in RPBE. In rev-vdW-DF2, all of them were too strong. RPBE's error is mostly that of NH₃ and two alkanes, which it binds too weakly or not at all. In rev-vdW-DF2, 7 differences between them of over 0.2 eV (0.61 on average) were 25% off, and 100% had the right sign. So rev-vdW-DF2 missed our pass mark (0.2 eV and 25%, with differences under 50% off and 85% right in sign). Trends between faces are barely tested. No measured case had a halogen, a precursor or a large ligand, or was on Mo or a compound. In all 26 whole reactions that were checked against tabulated enthalpies (of metal halides, carbonyls and RuO₄), all four methods put the way from the gaseous precursor to the film too far uphill, by a mean 1.6 to 1.9 eV a molecule (47% to 57% of the mean size). Their spread doesn't show this error, and how it's shared among the steps is unknown."], "members": [{"member": "Al₃Ti(110)", "note": "TiBr* had the program's warning on its electronic state: unconfirmed state.", "rev-vdW-DF2": 0.86, "r²SCAN+rVV10": 0.97, "optB88-vdW": 0.87, "RPBE": 1.0}, {"member": "C49-TiSi₂(021)", "rev-vdW-DF2": 0.62, "r²SCAN+rVV10": 0.61, "optB88-vdW": 0.7, "RPBE": 0.83}, {"member": "C54-TiSi₂(111)", "rev-vdW-DF2": 1.04, "r²SCAN+rVV10": 1.01, "optB88-vdW": 1.09, "RPBE": 1.14}, {"member": "C54-TiSi₂(131)", "rev-vdW-DF2": 0.63, "r²SCAN+rVV10": 0.69, "optB88-vdW": 0.61, "RPBE": 0.63}, {"member": "TiN(100)", "rev-vdW-DF2": 0.97, "r²SCAN+rVV10": 1.23, "optB88-vdW": 0.97, "RPBE": 1.06}, {"member": "TiSi(210)", "rev-vdW-DF2": 1.04, "r²SCAN+rVV10": 1.15, "optB88-vdW": 1.02, "RPBE": 1.06}, {"member": "γ-TiAl(110)", "note": "TiBr* has a moment, but r²SCAN+rVV10 would make the whole slab a magnet. So that method ran without spin, and its energy includes rev-vdW-DF2's change with spin, of -0.04 eV. Ti* has a moment, but r²SCAN+rVV10 would make the whole slab a magnet. So that method ran without spin, and its energy includes rev-vdW-DF2's change with spin, of -0.03 eV.", "rev-vdW-DF2": 0.86, "r²SCAN+rVV10": 0.97, "optB88-vdW": 0.87, "RPBE": 0.9}], "agreement": {"margin": 0.05, "all methods but RPBE": {"on_each_member's_sign": {"agree": 7, "disagree": 0}, "on_each_pair's_order": {"agree": 14, "disagree": 4, "too_close_to_tell": 3}}, "all methods": {"on_each_member's_sign": {"agree": 7, "disagree": 0}, "on_each_pair's_order": {"agree": 14, "disagree": 4, "too_close_to_tell": 3}}, "r²SCAN+rVV10 against rev-vdW-DF2": {"on_each_member's_sign": {"agree": 7, "disagree": 0}, "on_each_pair's_order": {"agree": 14, "disagree": 2, "too_close_to_tell": 5}, "mean_difference": 0.0871, "mean_absolute_difference_as_percent_of_the_mean_size": 11.5, "mean_absolute_difference_in_changes_between_members_as_percent_of_their_mean_size": 53.0}, "optB88-vdW against rev-vdW-DF2": {"on_each_member's_sign": {"agree": 7, "disagree": 0}, "on_each_pair's_order": {"agree": 17, "disagree": 0, "too_close_to_tell": 4}, "mean_difference": 0.0157, "mean_absolute_difference_as_percent_of_the_mean_size": 3.2, "mean_absolute_difference_in_changes_between_members_as_percent_of_their_mean_size": 20.5}, "RPBE against rev-vdW-DF2": {"on_each_member's_sign": {"agree": 7, "disagree": 0}, "on_each_pair's_order": {"agree": 17, "disagree": 0, "too_close_to_tell": 4}, "mean_difference": 0.0857, "mean_absolute_difference_as_percent_of_the_mean_size": 10.0, "mean_absolute_difference_in_changes_between_members_as_percent_of_their_mean_size": 42.5}}}, {"quantity": "the barrier, as the rise from the reactants to the highest of them, the top and the products, in eV", "methods_and_checks": ["Plane-wave PAW DFT. rev-vdW-DF2 made the structures and vibrations, from starts that learned potentials proposed, and r²SCAN+rVV10, optB88-vdW and RPBE are single points on those structures. optB88-vdW is close kin to rev-vdW-DF2, so their agreement shows little, and RPBE has no dispersion, so it binds large fragments too weakly. A star marks what is adsorbed. Each fragment is alone in its cell on a clean face, where a film that grows is crowded and rough. Energies are electronic, with no zero-point energy unless they say so. Against 15 barriers of small molecules on Ru, Rh, Ir and NiAl, derived from measurements (three are those of functionals that match molecular beams, one of them RPBE), the mean absolute error was 0.41 eV (46% of the mean size) in rev-vdW-DF2, 0.50 (55%) in r²SCAN+rVV10, 0.35 (39%) in optB88-vdW and 0.16 (18%) in RPBE. On average rev-vdW-DF2 put the 7 from the gas 0.56 eV (77%) too low, the 5 splittings on the surface 0.29 eV (31%) too low and the 3 recombinations 0.28 eV (22%) too high. In rev-vdW-DF2, 29 differences between them of over 0.2 eV (0.87 on average) were 58% off, and 86% had the right sign. So rev-vdW-DF2 missed our pass mark (0.2 eV and 25%, with differences under 50% off and 85% right in sign). RPBE met it. Trends between faces are barely tested. No measured case had a halogen, a precursor or a large ligand, or was on Mo or a silicide. In all 26 whole reactions that were checked against tabulated enthalpies (of metal halides, carbonyls and RuO₄), all four methods put the way from the gaseous precursor to the film too far uphill, by a mean 1.6 to 1.9 eV a molecule (47% to 57% of the mean size). Their spread doesn't show this error, and how it's shared among the steps is unknown."], "members": [{"member": "Al₃Ti(110)", "note": "TiBr* had the program's warning on its electronic state: unconfirmed state. On a rigid slab the saddle has no imaginary mode, so its lowest one is left out of the rates. The top had the program's warning on its electronic state: unconfirmed state.", "r²SCAN+rVV10": 1.27, "optB88-vdW": 1.22, "RPBE": 1.31}, {"member": "C49-TiSi₂(021)", "note": "The top moves an atom of the slab by 1.09 Å, so it doesn't simply lie on the face as that was cut.", "rev-vdW-DF2": 1.03, "r²SCAN+rVV10": 1.15, "optB88-vdW": 1.04, "RPBE": 1.34}, {"member": "C54-TiSi₂(111)", "rev-vdW-DF2": 1.04, "r²SCAN+rVV10": 1.01, "optB88-vdW": 1.09, "RPBE": 1.14}, {"member": "C54-TiSi₂(131)", "rev-vdW-DF2": 0.75, "r²SCAN+rVV10": 0.79, "optB88-vdW": 0.74, "RPBE": 0.76}, {"member": "TiN(100)", "rev-vdW-DF2": 0.97, "r²SCAN+rVV10": 1.23, "optB88-vdW": 0.97, "RPBE": 1.06}, {"member": "TiSi(210)", "rev-vdW-DF2": 1.07, "r²SCAN+rVV10": 1.2, "optB88-vdW": 1.08, "RPBE": 1.17}, {"member": "γ-TiAl(110)", "note": "TiBr* has a moment, but r²SCAN+rVV10 would make the whole slab a magnet. So that method ran without spin, and its energy includes rev-vdW-DF2's change with spin, of -0.04 eV. Ti* has a moment, but r²SCAN+rVV10 would make the whole slab a magnet. So that method ran without spin, and its energy includes rev-vdW-DF2's change with spin, of -0.03 eV. The top has a moment, but r²SCAN+rVV10 would make the whole slab a magnet. So that method ran without spin, and its energy includes rev-vdW-DF2's change with spin, of -0.05 eV.", "rev-vdW-DF2": 0.9, "r²SCAN+rVV10": 1.01, "optB88-vdW": 0.88, "RPBE": 0.9}]}]}